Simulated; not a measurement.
{"material": "amorphous In₆₀Zn₄₀ oxide", "nominal_atomic_percent": {"In": 26.09, "O": 56.52, "Zn": 17.39}, "how_its_cells_were_made": "The learned potential PET-MAD-S 1.6 cooled 6 melts of about 100 atoms (starting temperature 3200 to 3500 K) at 70 to 76 K/ps, with its pressure corrected to DFT's, to 45% of their starting temperature, and then to 300 K in a few ps. VASP, in r²SCAN+rVV10 without spin, then relaxed each glass's atoms and volume at 0 K. Springs kept the hot anions from pairing. So fast a quench leaves more disorder than a real glass has, and the composition may really crystallise or unmix.", "cells": 6, "density": {"method": "The volume that VASP's r²SCAN+rVV10 gave after the learned potential's quench.", "known_error": "It was 4% from the measured density (root mean square) in 45 oxide glasses and dense films.", "g_per_cm3": 6.43}, "thermal_conductivity": {"method": "Calculated by the harmonic theory of Allen and Feldman, in r²SCAN+rVV10 without spin, by our plane-wave PAW DFT code. That relaxed each cell's atoms again at its volume, to 0.003 eV/Å, and found its force constants by perturbation theory, at 500 eV and Γ. They were interpolated to 4×4×4 wavevectors, with the long-ranged forces of the Born charges. A mode's diffusivity sums its couplings to the others by the heat flux, and we gave that sum's delta function a Gaussian's standard deviation of 0.92 to 0.99 meV, which is four spacings of the lower half of the modes. The modes have Bose–Einstein statistics, and the structure is frozen at every temperature. Anharmonicity, the long free paths of sound waves, any electrons' heat and a film's interfaces are left out.", "known_error": "It usually reads low, and it failed its check on films. For about 55 bulk oxide glasses at room temperature, it gave a median 0.8 of the measured value, and 0.65 to 1.1 for eight in ten. About a quarter of those were measured as diffusivities, which we multiplied by our own heat capacities. For 19 oxide and nitride films the median was 0.8 too, but that range was 0.5 to 1.6, and it predicted the changes between one laboratory's films no better than assuming none. In–Zn and In–Ga–Zn oxides read 0.45 to 0.75, and no oxide of Hf or Zr could be checked. Other temperatures are nearly unchecked, and the cold values can be much lower still, as Si₃N₄'s was at 100 K.", "numerical_tests": "In tests on three to fourteen oxide cells each, other k-points, a higher cutoff or HSE06 moved the value at 300 K by under 2%. Twice the atoms moved Al₂O₃'s by 2%, and SiO₂'s by −1 ± 8%. VASP's force constants, with our own sum, agreed within 3% in two cells.", "at_300_k_w_per_m_k": 0.774, "its_standard_error_over_the_cells": 0.007, "by_cell_at_300_k_w_per_m_k": {"1": 0.746, "2": 0.778, "3": 0.797, "4": 0.767, "5": 0.772, "6": 0.784}, "thermal_diffusivity_at_300_k_mm2_per_s": 0.302, "by_temperature_w_per_m_k": {"100 K": 0.453, "150 K": 0.584, "200 K": 0.673, "250 K": 0.733, "300 K": 0.774, "400 K": 0.822, "500 K": 0.848, "600 K": 0.863}}, "minimum_thermal_conductivity": {"method": "Cahill and Pohl's formula, for comparison, with the speeds of sound from Voigt's averages of VASP's r²SCAN+rVV10 elastic constants. For those a learned potential proposed how the ions follow a strain.", "known_error": "For about 75 oxides and nitrides, the value at 300 K was a median 1.0 times the measured one, and 0.7 to 1.6 for eight in ten. Such cells' Young's moduli average about a fifth under the measured ones, so the speeds are probably a tenth low.", "longitudinal_and_transverse_speeds_km_per_s": [5.04, 2.46], "at_300_k_w_per_m_k": 0.9, "at_high_temperature_w_per_m_k": 1.0}, "thermodynamics": {"method": "Our harmonic sums over the same r²SCAN+rVV10 modes of our DFT code, at constant volume.", "known_error": "They weren't checked against measurements. They leave out anharmonicity, expansion, the glass transition and the configurational entropy.", "heat_capacity_j_per_g_k": {"100 K": 0.187, "150 K": 0.266, "200 K": 0.326, "250 K": 0.368, "300 K": 0.398, "400 K": 0.434, "500 K": 0.454, "600 K": 0.466}, "vibrational_entropy_at_300_k_j_per_k_and_mole_of_atoms": 23.1, "zero_point_energy_mev_per_atom": 58.4}, "vibrations": {"method": "Our sums over the same harmonic r²SCAN+rVV10 modes and Allen–Feldman diffusivities of our DFT code, with the cells pooled. A participation ratio is 1 where all atoms share a mode's energy equally.", "known_error": "They weren't checked against measurements. In four cells of various glasses, VASP's wavenumbers agreed within about 5 cm⁻¹ (root mean square). So small a cell describes the lowest band poorly, and overstates a localised mode's participation ratio.", "columns": ["per cent of the modes", "their mean diffusivity in mm²/s", "per cent of the conductivity at 300 K", "their mean participation ratio at Γ", "per cent of the infrared intensity at Γ, by the Born charges of every cell"], "by_wavenumber_per_cm": {"0 to 50": [1.9, 0.857, 6.6, 0.2, 0.3], "50 to 100": [10.9, 0.432, 19.2, 0.3, 1.3], "100 to 150": [13.5, 0.388, 21.0, 0.33, 2.1], "150 to 200": [10.1, 0.368, 14.4, 0.36, 3.5], "200 to 250": [8.8, 0.247, 8.1, 0.35, 5.2], "250 to 300": [6.3, 0.151, 3.4, 0.27, 8.3], "300 to 350": [6.4, 0.189, 4.1, 0.23, 15.3], "350 to 400": [6.5, 0.234, 4.8, 0.25, 19.8], "400 to 450": [7.4, 0.261, 5.7, 0.27, 17.3], "450 to 500": [7.0, 0.245, 4.7, 0.27, 10.8], "500 to 550": [6.9, 0.223, 3.8, 0.25, 6.6], "550 to 600": [6.4, 0.188, 2.7, 0.21, 4.4], "600 to 650": [5.0, 0.118, 1.2, 0.12, 3.0], "650 to 700": [2.5, 0.052, 0.2, 0.06, 1.5], "700 to 750": [0.3, 0.009, 0.0, 0.02, 0.2], "750 to 800": [0.1, 0.005, 0.0, 0.01, 0.1]}}, "dielectric_response": {"method": "Perturbation theory in r²SCAN+rVV10 by our DFT code, on a shifted 2×2×2 mesh, with the ions' part from the harmonic modes at Γ. One soft mode can dominate that part in a cell, so these are medians over every cell.", "known_error": "These weren't themselves checked against measurements. In 356 oxide cells both constants were a median 2% above those of a method in VASP, whose static constant erred by about 25% against measured oxides. That one was 1.6 to 1.8 times too high for five of nine films with much La or Zr, and only 0.4 to 0.6 of the four highest measured constants, those of Nb₂O₅, SrTa₂O₆, LaLuO₃ and a bismuth borate.", "electronic_dielectric_constant": 4.54, "static_dielectric_constant": 15.3, "mean_born_charges_e": {"In": 3.21, "O": -2.13, "Zn": 2.12}}, "run_times": ["r²SCAN+rVV10 relaxation, perturbation theory with a field and Allen–Feldman sums in our DFT code, 6 runs (99 to 101 atoms): 636 to 830 s each on 16 vCPUs (AMD EPYC)."]}